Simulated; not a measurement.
{"formula": "Sr3WO6", "space_group": "R-3", "property": "point defect", "of": {"defect": "interstitial H"}, "method": {"name": "r²SCAN supercell at one k-point, searched from several starting structures in PBEsol, corrected for its size, and set against HSE06's band edges", "program": "VASP 6.6.1, with our DFT code for the band edges and the permittivity, and pydefect 0.10.1 for the correction"}, "notes": ["Charges from +1 to −1 were calculated, in a supercell of 60 atoms whose images lie 9.8 Å apart. There, at one mean-value k-point, away from Γ, VASP relaxed twelve defect structures with PBEsol, and then, with r²SCAN, the best at each charge that the defect held. A relaxation stops, often at its first step in the second functional, once it is predicted to gain under 4 meV more in the first or 8 meV in the second, and that gain is counted. One that runs out of steps may have up to 50 meV left. The size correction (after Kumagai and Oba) uses a static permittivity of 11.9 to 13.5 by axis.", "The remaining notes are on the crystal's structure and ground state.", "In a wide-gap oxide of Ti, V, Nb, Ta, Mo or W, the gap in r²SCAN is typically 0 to 15% below the measured edge of absorption, by our tests."], "caution": "Some of these results are doubtful; see the notes after them.", "values": {"host_band_gap_eV": 4.73, "stable_charges": [1, 0, -1], "transition_levels": [{"charges": "+1/0", "above_valence_band_eV": 3.63, "below_conduction_band_eV": 1.1, "kind": "electron localised at the defect"}, {"charges": "0/-1", "above_valence_band_eV": 3.76, "below_conduction_band_eV": 0.98}], "formation_energy_with_fermi_level_at_valence_band_top_eV": {"+1": -2.22, "0": 1.42, "-1": 5.17}, "formation_energy_with_fermi_level_in_mid_gap_eV": 0.15, "growth_for_these_energies": {"favours_the_defect": "most", "chemical_potentials_from_elements_at_0_K_eV": {"H": -0.71}, "in_equilibrium_with": ["H₂ gas at 1000 K and 1 bar"]}, "unpaired_electrons": {"+1": 0, "0": 1, "-1": 0}, "capture_of_a_carrier": {"charge_before": 0, "captures": "hole", "zero_phonon_line_eV": 3.63, "relaxation_energy_eV": 0.99, "mean_phonon_energy_meV": 76, "huang_rhys_factor": 12.9, "classical_barrier_to_nonradiative_capture_eV": 1.77, "emission_peak_if_radiative_eV": 2.64, "emission_width_at_300_K_eV": 0.68}}, "structure": {"cell": {"a": 9.828, "c": 11.479}, "sites": [["Sr", "18f", 0.0403, 0.2696, 0.2061], ["W", "3a", 0, 0, 0], ["W", "3b", 0, 0, 0.5], ["O", "18f", 0.0256, 0.1707, 0.9013], ["O", "18f", 0.0259, 0.1764, 0.4071]], "relaxed_in": "r²SCAN", "starting_structure": "a calculated one from the Alexandria database"}, "ground_state": {"method": "r²SCAN", "program": "our DFT code", "energy_above_hull_meV_per_atom": 22, "magnetic_order": "none"}, "notes_on_the_results": {"notes": ["Aligned by the mean electrostatic potential, HSE06's valence-band top lies 0.72 eV below r²SCAN's, and its conduction-band bottom 0.42 eV above r²SCAN's, whose gap is 3.59 eV with the supercell's settings. These values leave out spin–orbit coupling, which narrows the ground state's gap by 0.06 eV. Unless it is said below, a deep level stays put while those edges move, so its depth changes by that edge's shift.", "At the level (+1/0) the electron is localised on a single W (one with 6 O neighbours). Its energy is taken from the orbital that it fills, in the distorted cell with that orbital empty, since r²SCAN would spread it out, and moves with the conduction-band bottom from r²SCAN to HSE06.", "At a charge of +1, it has 1 O at 0.98 Å. At a charge of −1, it has 4 Sr at 2.35 to 2.45 Å and 6 O at 2.56 to 2.84 Å. At a charge of 0 the defect has the localised electron. 74% of its orbital is on one W, with 21% in all on three O nearby. The W's 6 bonds to O, of 1.84 to 2.27 Å, lengthen by between 0.00 and 0.10 Å.", "At a charge of 0 the defect can capture a hole from the valence-band top, which frees 3.63 eV. The atoms then move, by 2.1 amu^½ Å in mass-weighted distance, and give 0.99 eV to phonons, so the emission peaks at 2.64 eV. Of that relaxation, 0.36 eV is the correction for the cell's size, mostly for the ions' polarisation beyond it. The motion and its forces are only those within the cell. By the forces that set off that motion, the phonons' mean energy is 76 meV, and so the Huang–Rhys factor is 13. That makes the band 0.65 eV wide at half its height in the cold, and 0.68 eV at 300 K. The two states' parabolas cross 1.8 eV up, which is the classical barrier to capture without light. Any error in HSE06's gap passes into these energies. Stiff modes rule the phonons' mean energy, so the Huang–Rhys factor is a lower bound. The hole is taken from its band's edge, though by this method it first traps itself in this crystal, by 0.86 eV, which would lower the zero-phonon line by as much. In our tests in GaN, this method's emission peaks were 0.15 to 0.9 eV too low.", "By this method an electron also traps itself in the perfect crystal, by 0.57 eV, so no more than the rest of its depth binds it to the defect.", "H₂ is taken as no richer than at 1000 K and 1 bar, and all else is at 0 K. Steam and hydrogen's other gaseous compounds are counted only as solids at 0 K, so in a crystal that hydrogen reduces easily the true formation energy is higher. With the Fermi level less than 2.22 eV above the valence-band top its energy is below zero, so it would form until it had pushed the Fermi level back.", "The charge 0 is stable by only 0.06 eV, which is within this method's error, so it may not be stable at all. Only its likeliest places were calculated, so a lower one may have been missed. Only the nearest neighbours are listed, so longer bonds may be left out. In such a compound of W, HSE06's gap may be too wide as well as too narrow, and the levels' depths err with it. The edges' error also passes into the formation energies of charged states, and of those with a shallow or localised carrier.", "The remaining notes are on the crystal's structure and ground state.", "The crystal lies 22 meV per atom above another structure of this formula, one from the Materials Project in space group P1."], "on_the_method": {"known_error": "This sort of defect wasn't checked systematically, but donors' levels deeper than 0.1 eV were 0.4 eV from measured ones on average, and anion vacancies' 0.6 eV; formation energies were 0.5 eV off for Schottky and Frenkel pairs, nearly all in halides, and a like calculation of neutral oxygen vacancies was 0.8 eV off."}}, "run_times": {"this_property": ["Our DFT code, r²SCAN single point (20 atoms, 32 k-points): 9 s on 4 vCPUs (Intel Xeon).", "Our DFT code, HSE06 single point with band energies (20 atoms, 3×3×3 k-mesh, bands at 1 k-point): 35 s on 16 vCPUs (AMD EPYC).", "Our DFT code, r²SCAN single point with band energies (20 atoms, 54 k-points, bands at 4 k-points): 16 s on 4 vCPUs (Intel Xeon).", "Our DFT code, r²SCAN DFPT Γ-point phonons, permittivity and Born charges with their ground state (20 atoms, 32 k-points, further k-points of its own for the field's response): 34 s on 16 vCPUs (AMD EPYC).", "pydefect, finite-size charge corrections, 16 runs: 2 s each on 4 vCPUs (Intel Xeon), summing to 32 s.", "Its runs, timed or not, include those on the perfect crystal, and any on an element, but not those behind its hull of competing phases."]}}